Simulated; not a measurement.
{"property": "how strain changes a hop's barrier", "host": "bcc Mo", "formula": "Mo", "defect": "Ga on a site of Mo paired with a vacancy of Mo", "symbol": "Ga_Mo–v_Mo", "method": "Plane-wave PAW DFT, in a supercell of 128 sites with 4×4×4 k-points, Methfessel–Paxton smearing of 0.2 eV and the defect's own symmetry, at 0 K and without vibrations, dispersion or spin–orbit coupling. The starts are the lowest form and the highest saddle of the lowest path for long-range travel that a search with elastic bands had found in r²SCAN, without strain and with an older build. That path keeps the vacancy within 4.5 Å of the guest. PBEsol relaxed the atoms to 0.005 eV/Å without strain, and to 0.01 at each strain of the series. The saddle, to twice those forces, came from a minimum-mode search on 2×2×2 k-points that tested its curvature and order once but not its ends, and was mostly followed by relaxations across that mode and our own Newton steps along it. r²SCAN and RPBE each moved the atoms again, without strain. Each method has its own lattice and elastic constants, and its cutoff's middle is 390 eV in PBEsol, 450 eV in r²SCAN and 390 eV in RPBE. Each relaxed cell was searched for lower electronic states of that symmetry. A strained one starts from the unstrained structure and magnetic order, so another form may come lower under strain. Dipoles come from the stress less the perfect supercell's, averaged over the defect's own symmetry.", "known_error": "This kind missed its check against measurements. The main methods missed five measured migration volumes, all small and four of them in metals, by 93% of their mean size on average, and one in its sign. PBEsol came within 15% on average of ten activation volumes of diffusion in Cu, Ag, Au and Al, but those are mostly the vacancy's formation. Five interstitials' anisotropies at rest in bcc metals came within 4% on average, though four were measured only as one range. No compound or saddle's anisotropy was checked. The k-mesh suits the barrier and the migration volume, in which its error mostly cancels, but is coarse for each state's own relaxation volume and dipole. ", "definitions": "Strain and stress are positive in tension. The conventional cell's a lies along x and its b in the plane of x and y, and tensors are listed as xx, yy, zz, yz, xz and xy. The elastic dipole is minus the formation energy's slope in the strain, with the atoms' chemical potentials fixed. The relaxation volume is that energy's slope in the pressure, where 1 Å³ is 6.24 meV/GPa. It's the crystal's change of volume at a fixed number of sites. An atom's listed neighbours are only its nearest, and may leave out bonds that are over about a tenth longer. So these volumes and the series leave out the new site that a vacancy's atom may take elsewhere, which its formation volume and enthalpy would include. The barrier is the saddle's energy over the lowest form's, which needn't lie beside it, and leaves out the defect's formation. The migration dipole is the saddle's less the mean over the lowest form's orientations, and a positive migration volume means that pressure raises the barrier. Under biaxial strain the crystal is a film on the named plane with a free face, and under uniaxial stress a bar along the named direction with free sides, both by linear elasticity. Slopes are for the printed orientation under each equivalent plane or direction. The series takes at each sign the one that lowers the energy most, as if the defect could turn, and does so for the form and the saddle separately, so it gives the easiest copy of this hop, which needn't be enough for long-range travel. The barrier's slopes hold only while a strain splits the lowest form's orientations by less than kT.", "notes": [], "host_crystal": {"space_group": "Im-3m", "a_b_c_Å": {"PBEsol": [3.13, 3.13, 3.13], "r²SCAN": [3.151, 3.151, 3.151], "RPBE": [3.175, 3.175, 3.175]}, "volume_per_atom_Å3": {"PBEsol": 15.33, "r²SCAN": 15.64, "RPBE": 16.0}, "bulk_modulus_GPa": {"PBEsol": 280, "r²SCAN": 272, "RPBE": 249}, "elastic_constants_in_PBEsol_GPa": {"C11": 498, "C12": 171, "C44": 106}}, "lowest_form": {"structure_in_PBEsol": {"point_group_within_0.04_Å": "3m", "in_words": "One Ga has 10 Mo at 2.69 to 2.96 Å, and lies 0.22 Å from a site of Mo, which in the perfect crystal has 8 neighbours at a mean 2.71 Å. A site of Mo, which in the perfect crystal has 8 neighbours at a mean 2.71 Å, is empty, with 1 Ga at 2.49 Å and 7 Mo at 2.67 to 2.69 Å from its middle.", "nearest_atoms_Å": ["Ga -0.72 -0.72 0.72", "Mo 2.24 -0.83 0.83", "Mo -0.83 2.24 0.83", "Mo -0.83 -0.83 -2.24", "Mo 2.27 2.27 -2.27", "Mo 2.27 -0.83 -2.27", "Mo -2.43 0.75 -0.75", "Mo 0.75 0.75 2.43", "Mo 2.27 2.27 0.83", "Mo 0.75 -2.43 -0.75", "Mo -0.83 2.27 -2.27", "Mo -2.41 -2.41 -0.72", "Mo 0.72 -2.41 2.41", "Mo -2.41 0.72 2.41", "Mo -2.41 -2.41 2.41"]}, "Bader_charges_and_volumes_in_PBEsol": "Ga -0.12 e and 15.0 Å³", "elastic_dipole_eV": {"PBEsol": [-12.2, -12.2, -12.2, 0.6, 0.6, -0.6], "r²SCAN": [-11.6, -11.6, -11.6, 0.5, 0.5, -0.5], "RPBE": [-10.1, -10.1, -10.1, 0.6, 0.6, -0.6]}, "relaxation_volume_Å3": {"PBEsol": -7.0, "r²SCAN": -6.8, "RPBE": -6.5}}, "saddle": {"structure_in_PBEsol": {"point_group_within_0.04_Å": "m", "in_words": "One Ga has 8 Mo at 2.67 to 2.77 Å, and lies on a site of Mo, which in the perfect crystal has 8 neighbours at a mean 2.71 Å. A site of Mo, which in the perfect crystal has 8 neighbours at a mean 2.71 Å, is empty, with 1 Mo at 1.59 Å, 6 Mo at 2.62 to 2.74 Å and 1 Ga at 2.71 Å from its middle. The host's other largest moves are Mo by 1.13 Å.", "nearest_atoms_Å": ["Ga -0.80 -0.77 0.77", "Mo 1.72 -0.14 0.14", "Mo -0.72 2.25 0.77", "Mo -0.72 -0.77 -2.25", "Mo 2.35 2.29 -2.29", "Mo -0.75 2.33 -2.33", "Mo -2.34 0.79 -0.79", "Mo -2.35 -2.38 -0.78", "Mo -2.35 0.78 2.38", "Mo 2.38 -0.80 -2.36", "Mo 2.38 2.36 0.80", "Mo 0.82 -2.34 2.34", "Mo -2.36 -2.38 2.38", "Mo 0.79 0.79 2.42", "Mo 0.79 -2.42 -0.79"]}, "Bader_charges_and_volumes_in_PBEsol": "Ga -0.18 e and 14.1 Å³", "elastic_dipole_eV": {"PBEsol": [-11.2, -13.7, -13.7, 1.9, -2.1, 2.1], "r²SCAN": [-9.9, -12.6, -12.6, 1.9, -2.0, 2.0], "RPBE": [-8.6, -10.9, -10.9, 1.8, -1.8, 1.8]}, "relaxation_volume_Å3": {"PBEsol": -7.3, "r²SCAN": -6.9, "RPBE": -6.5}}, "hop": {"largest_moves_between_its_ends": "Mo by (-1.5, 1.6, -1.6) Å", "barrier_eV": {"PBEsol": 1.45, "r²SCAN": 1.58, "RPBE": 1.41}, "migration_dipole_eV": {"PBEsol": [1.1, -1.5, -1.5, 1.9, -2.1, 2.1], "r²SCAN": [1.7, -1.1, -1.1, 1.9, -2.0, 2.0], "RPBE": [1.5, -0.8, -0.8, 1.8, -1.8, 1.8]}, "migration_volume_Å3": {"PBEsol": -0.3, "r²SCAN": -0.1, "RPBE": 0.0}, "slopes_of_the_barrier": {"meV_per_%_of_biaxial_strain": {"(1 1 0), (1 0 -1)": {"PBEsol": 54, "r²SCAN": 47, "RPBE": 43}, "(1 -1 0), (1 0 1)": {"PBEsol": -25, "r²SCAN": -27, "RPBE": -27}, "(0 1 -1)": {"PBEsol": -46, "r²SCAN": -52, "RPBE": -47}, "(0 1 1)": {"PBEsol": 27, "r²SCAN": 21, "RPBE": 19}}, "meV_per_%_of_strain_under_uniaxial_stress": {"[1 0 0]": {"PBEsol": -18, "r²SCAN": -22, "RPBE": -19}, "[0 1 0], [0 0 1]": {"PBEsol": 14, "r²SCAN": 12, "RPBE": 10}}}, "classical_rates_with_an_assumed_prefactor_of_1e13_per_s": {"at_400_°C": {"log10_of_hops_per_s": {"PBEsol": 2.1, "r²SCAN": 1.2, "RPBE": 2.4}, "factor_at_1_GPa_of_pressure": {"PBEsol": 1.0, "r²SCAN": 1.0, "RPBE": 1.0}, "range_of_the_methods_in_decades": 1.3}}}, "agreement_of_the_methods": "Each of the defect's volumes and slopes has 3 methods. Of the 8 that aren't close to zero, they agree on every sign, and their range is a median 13% of the largest size.", "series_in_PBEsol": {"hydrostatic_pressure": {"volume_change_%": [-1.5, 0.0, 1.5], "pressure_GPa": [4.34, 0.0, -4.06], "lowest_form": {"mean_distance_from_Ga_to_its_10_nearest_Mo_Å": [2.807, 2.825, 2.843], "mean_distance_from_an_empty_site_of_Mo_to_its_neighbours_Å": [2.638, 2.656, 2.674]}, "saddle": {"mean_distance_from_Ga_to_its_8_nearest_Mo_Å": [2.712, 2.728, 2.745], "mean_distance_from_an_empty_site_of_Mo_to_its_neighbours_Å": [2.53, 2.546, 2.562]}, "barrier_eV": [1.443, 1.454, 1.461]}, "biaxial_strain_on_(1 1 0)_unless_another_is_named": {"strain_%": [-2.0, -1.0, 0.0, 1.0, 2.0], "stress_GPa": [-10.17, -4.84, 0.0, 4.36, 8.28], "volume_change_per_unit_strain": 1.09, "lowest_form": {"plane": ["(1 -1 0)", "(1 -1 0)", null, "(1 1 0)", "(1 1 0)"], "mean_distance_from_Ga_to_its_10_nearest_Mo_Å": [2.802, 2.814, 2.825, 2.839, 2.855], "mean_distance_from_an_empty_site_of_Mo_to_its_neighbours_Å": [2.627, 2.642, 2.656, 2.668, 2.68]}, "saddle": {"plane": ["(1 1 0)", "(1 1 0)", null, "(0 1 -1)", "(0 1 -1)"], "mean_distance_from_Ga_to_its_8_nearest_Mo_Å": [2.703, 2.716, 2.728, 2.743, 2.757], "mean_distance_from_an_empty_site_of_Mo_to_its_neighbours_Å": [2.522, 2.535, 2.546, 2.557, 2.567]}, "barrier_eV": [1.342, 1.403, 1.454, 1.409, 1.352]}, "uniaxial_stress_along_[1 0 0]_unless_another_is_named": {"strain_%": [-1.0, 0.0, 1.0], "stress_GPa": [-4.2, 0.0, 4.0], "volume_change_per_unit_strain": 0.49, "lowest_form": {"mean_distance_from_Ga_to_its_10_nearest_Mo_Å": [2.819, 2.825, 2.831], "mean_distance_from_an_empty_site_of_Mo_to_its_neighbours_Å": [2.65, 2.656, 2.662]}, "saddle": {"direction": ["[0 1 0]", null, "[1 0 0]"], "mean_distance_from_Ga_to_its_8_nearest_Mo_Å": [2.724, 2.728, 2.735], "mean_distance_from_an_empty_site_of_Mo_to_its_neighbours_Å": [2.54, 2.546, 2.55]}, "barrier_eV": [1.43, 1.454, 1.429]}}, "run_times": ["PBEsol relaxation and search for lower states of the perfect supercell, in the DFT code (128 atoms): 115 s on 32 vCPUs (AMD EPYC).", "PBEsol relaxation and search for lower states, in the DFT code (127 atoms): 1,082 s on 32 vCPUs (AMD EPYC).", "PBEsol relaxations and searches for lower states under strain of the perfect supercell, in the DFT code, 6 runs (128 atoms): 146 to 1,247 s each on 32 vCPUs (AMD EPYC).", "PBEsol relaxations and searches for lower states under strain, in the DFT code, 3 runs (127 atoms): 1,380 to 4,128 s each on 32 vCPUs (AMD EPYC, Intel Xeon).", "PBEsol saddle search, in the DFT code (127 atoms): 1,027 s on 32 vCPUs (AMD EPYC).", "PBEsol saddle search and search for lower states, in the DFT code (127 atoms): 1,420 s on 32 vCPUs (AMD EPYC).", "PBEsol saddle searches and searches for lower states under strain, in the DFT code, 3 runs (127 atoms): 2,155 to 7,230 s each on 32 vCPUs (AMD EPYC, Intel Xeon).", "PBEsol saddle searches and searches for lower states under strain, in the DFT code, in which at least one calculation stopped for want of memory, 2 runs (127 atoms): 579 to 695 s each on 32 vCPUs (AMD EPYC).", "r²SCAN relaxation and search for lower states of the perfect supercell, in the DFT code (128 atoms): 70 s on 32 vCPUs (AMD EPYC).", "r²SCAN relaxation and search for lower states, in the DFT code (127 atoms): 790 s on 32 vCPUs (AMD EPYC).", "r²SCAN saddle search and search for lower states, in the DFT code (127 atoms): 1,329 s on 32 vCPUs (Intel Xeon).", "RPBE relaxation and search for lower states of the perfect supercell, in the DFT code (128 atoms): 49 s on 32 vCPUs (AMD EPYC).", "RPBE relaxation and search for lower states, in the DFT code (127 atoms): 361 s on 32 vCPUs (AMD EPYC).", "RPBE saddle search and search for lower states, in the DFT code (127 atoms): 787 s on 32 vCPUs (AMD EPYC)."]}